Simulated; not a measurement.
{"material": "amorphous SiO₂/largely crystalline HfO₂ with an oxide layer of 50% Ce and 50% Y", "family": "dipole layers between amorphous silica and largely crystalline hafnia", "design": {"dopant": "Y", "codopant": "Ce", "share": 50}, "added_cations_1e14_per_cm2": {"Ce": 3.63, "Y": 3.63}, "method": "Learned potentials made this structure. NEP89 quenched the two films, and PET-MAD relaxed them, and then, with every mass set to 25 u, melted the middle of the stack at 5000 K, held it at 3200 K for 4.5 ps, cooled it to 1400 K in 9 ps and then to 100 K, and relaxed it. r²SCAN at 500 eV (PAW, Γ point, dipole correction) then relaxed it for up to 12 steps, towards 0.12 eV/Å. Atoms tagged 0 stayed where the potentials put them, and those tagged 2 moved as one body. The undoped stacks' and crystalline oxides' values were calculated beforehand in the DFT code, with the same PAW files. A threshold shift is the vacuum step of a blank, which is the same stack with a layer of HfO₂, less this stack's.", "check_against_measurements": "This method missed its check: for six elements, differences between mean shifts were 0.32 V off, where 0.25 was allowed and predicting no change gives 0.44. That supports a large change's direction, and not its size. The other quantities are unchecked. No measured shift was compared for Ce. Measured with Y alone, in other stacks: −0.14 V for 0.1 nm of its oxide, and −0.22 V for 0.7 nm (Zheng et al., IEEE Transactions on Electron Devices, 2022).", "limits": "There is no silicon channel, gate metal or fixed charge, and the layer was put at the interface by hand. The potentials have no explicit long-range electrostatics. PET-MAD's energies favour large dipoles more than r²SCAN's do, so it probably exaggerates differences between layers. The slab's free faces can set its gap. The melt's height is fixed by an assumed volume for each oxide, which the added thickness mostly repeats.", "note": "This is one small glass. Its step scatters from glass to glass by 0.6 to 1.2 V, depending on the layer, so only the mean of many is a prediction. A state's shares are as the DFT code divides it among the atoms, and another division would give other shares.", "zero_of_the_shifts": "The blank only adds HfO₂ to HfO₂, which should shift nothing, yet its vacuum step lies 0.26 ± 0.05 V from that of the stack with no layer, for an unknown cause. So the zero of these shifts is unsure by about that much, and those from the blank were mostly more negative than the measured ones.", "threshold_shift_of_all_cells_V": {"mean": -0.413, "standard_error": 0.062, "cells": 125, "mean_from_the_stack_with_no_layer": -0.145}, "r2SCAN": {"vacuum_step_hafnia_less_silica_eV": -1.196, "slab_gap_eV": 1.318, "highest_filled_state_shares": {"Si": 0.0, "O": 0.95, "Hf": 0.02, "Y": 0.01, "Ce": 0.02}, "lowest_empty_state_shares": {"Si": 0.0, "O": 0.04, "Hf": 0.0, "Y": 0.0, "Ce": 0.96}, "threshold_shift_V": -0.826, "largest_force_left_eV_per_angstrom": 1.911, "dopants": {"Ce": {"effective_coordination_number": 5.06, "oxygen_bond_angstrom": 2.236, "share_of_its_oxygens_on_Si": 0.55, "share_of_its_oxygens_on_Hf": 0.35}, "Y": {"effective_coordination_number": 6.32, "oxygen_bond_angstrom": 2.297, "share_of_its_oxygens_on_Si": 0.36, "share_of_its_oxygens_on_Hf": 0.64}}, "Si_O_Si_bridges": 40, "oxygens_on_one_Si": 16, "O_O_bonds": 0}, "structure_from_the_learned_potentials": {"cell_angstrom": [10.5, 10.5, 30.0], "elements": "Si O Si O Si O Si Si O O O Si O Si O O O Si O O O O Si O Si O O O O Si O O O O O O Si Si Si Si Si O O O O O Si O O O O O O O O O Si O O O Si Si O O O Si O Si O O Si Si O O Hf Hf O O Hf O Hf O O O O Hf Hf O Hf O Hf O O Hf O O O O O Hf O Hf O O O O Hf O O O O Hf O O Hf O O Hf Hf O O Hf O Hf Hf O Hf O O O Hf O O O Hf O O O O O O Hf Hf O Y Y O Y O Ce O O O O Ce O Ce O O O Ce O Y O O O", "tags": "0101000011111101111111011001100100101110100001111000001000010100110100101212211221211221122211122111212111112212111122111222121212212212221212221111111111111111111111", "positions_angstrom": [[3.743, 9.258, 7.592], [5.242, 3.876, 11.9], [0.996, 9.025, 6.75], [0.161, 2.203, 10.796], [5.669, 6.847, 7.758], [3.729, 0.395, 7.805], [1.188, 6.043, 6.431], [9.689, 3.949, 6.199], [3.89, 2.116, 15.364], [7.661, 9.852, 12.89], [7.39, 4.14, 13.414], [10.377, 0.876, 9.969], [1.408, 7.854, 10.798], [1.029, 3.536, 11.094], [6.398, 7.084, 9.183], [8.661, 0.216, 16.299], [3.563, 9.854, 14.626], [8.617, 9.085, 16.244], [0.264, 4.704, 10.269], [3.765, 0.624, 12.396], [9.146, 8.746, 14.669], [1.106, 3.748, 12.658], [3.985, 4.706, 6.552], [5.306, 8.922, 12.636], [5.428, 1.529, 15.481], [5.349, 4.508, 5.626], [6.988, 3.467, 7.46], [8.985, 0.353, 10.644], [7.219, 2.4, 11.248], [10.188, 5.199, 8.865], [9.614, 4.097, 7.826], [10.007, 0.549, 13.604], [8.946, 6.193, 9.149], [3.477, 3.138, 6.79], [1.55, 9.005, 13.224], [4.702, 2.614, 8.872], [9.192, 9.685, 13.295], [6.717, 9.098, 11.83], [6.856, 3.917, 11.901], [4.295, 1.884, 7.488], [7.555, 3.907, 15.041], [2.595, 9.152, 6.442], [4.532, 5.652, 7.802], [8.241, 4.316, 5.494], [0.747, 9.041, 8.361], [7.39, 5.12, 10.934], [0.713, 7.96, 12.291], [6.41, 10.344, 10.777], [9.812, 8.76, 12.11], [8.18, 1.117, 6.456], [0.695, 7.567, 6.083], [9.844, 1.242, 8.465], [0.072, 10.287, 6.262], [0.232, 5.026, 5.613], [1.232, 10.447, 10.248], [2.716, 5.594, 6.027], [6.854, 4.629, 6.308], [5.634, 1.477, 6.675], [7.288, 1.22, 8.866], [7.242, 8.394, 16.687], [9.772, 1.103, 6.814], [4.625, 10.169, 13.46], [5.046, 8.304, 7.255], [3.22, 8.6, 8.985], [7.44, 7.753, 11.241], [7.607, 6.523, 10.128], [6.85, 6.189, 6.818], [1.714, 8.954, 9.652], [0.929, 5.877, 8.042], [10.278, 2.436, 6.015], [7.518, 1.001, 10.426], [7.044, 1.832, 7.37], [9.164, 3.604, 15.2], [3.221, 2.989, 22.493], [5.714, 1.151, 18.993], [1.972, 6.48, 24.08], [6.075, 4.735, 24.504], [6.998, 10.143, 18.72], [3.093, 9.839, 20.398], [0.826, 4.731, 24.506], [1.973, 2.983, 24.08], [2.055, 1.12, 20.81], [8.47, 2.982, 22.494], [4.543, 1.206, 20.76], [4.077, 2.652, 18.495], [9.884, 8.231, 22.976], [7.222, 2.983, 24.08], [1.775, 10.131, 18.844], [3.273, 2.855, 20.412], [0.828, 8.231, 24.5], [4.635, 8.235, 22.975], [5.749, 9.984, 22.69], [7.358, 4.944, 19.708], [3.19, 6.572, 17.006], [1.344, 2.527, 15.003], [0.828, 1.233, 24.503], [8.469, 6.486, 22.493], [4.424, 9.879, 18.824], [4.436, 8.144, 16.766], [5.935, 8.449, 18.201], [3.268, 4.736, 24.452], [8.522, 6.518, 20.371], [0.498, 6.479, 22.69], [1.485, 1.711, 17.518], [4.931, 6.59, 18.731], [9.788, 10.166, 18.979], [8.287, 9.991, 20.307], [9.64, 8.338, 20.852], [0.5, 2.983, 22.69], [3.219, 9.982, 22.492], [1.522, 3.275, 19.713], [9.885, 4.731, 22.977], [4.198, 4.682, 20.807], [9.623, 4.661, 20.825], [0.63, 1.322, 19.417], [0.46, 6.672, 13.222], [8.519, 1.236, 24.451], [1.971, 9.981, 24.077], [0.44, 8.456, 18.838], [9.66, 1.329, 20.881], [7.245, 7.977, 19.826], [9.885, 1.234, 22.976], [6.077, 1.233, 24.505], [7.221, 6.484, 24.079], [8.298, 2.994, 20.191], [3.27, 8.233, 24.45], [3.491, 6.579, 20.31], [3.269, 1.235, 24.445], [4.467, 8.265, 20.904], [8.516, 4.734, 24.448], [4.635, 4.734, 22.976], [9.893, 6.653, 18.926], [8.52, 8.234, 24.452], [8.469, 9.985, 22.494], [2.742, 3.091, 16.729], [5.749, 2.984, 22.691], [3.22, 6.484, 22.493], [6.078, 8.236, 24.503], [9.618, 2.739, 18.633], [0.496, 9.982, 22.69], [4.065, 4.706, 16.746], [4.637, 1.233, 22.974], [7.223, 9.984, 24.081], [5.748, 6.485, 22.689], [0.353, 4.736, 18.715], [0.687, 4.758, 14.463], [1.861, 8.132, 17.3], [0.878, 8.148, 15.255], [1.217, 10.382, 15.614], [1.765, 0.715, 13.732], [5.738, 0.634, 14.158], [6.589, 2.662, 15.505], [9.892, 8.404, 16.973], [7.18, 1.29, 20.534], [4.3, 2.29, 10.898], [2.334, 5.9, 18.789], [10.104, 1.734, 16.173], [2.126, 6.342, 15.332], [1.988, 8.069, 20.276], [5.344, 0.703, 16.868], [5.961, 4.595, 17.934], [7.13, 5.041, 16.116], [3.183, 10.018, 16.886], [6.865, 2.764, 18.534], [2.51, 3.237, 10.51], [1.147, 4.336, 16.726]]}, "structure_after_r2SCAN": {"cell_angstrom": [10.5, 10.5, 30.0], "elements": "Si O Si O Si O Si Si O O O Si O Si O O O Si O O O O Si O Si O O O O Si O O O O O O Si Si Si Si Si O O O O O Si O O O O O O O O O Si O O O Si Si O O O Si O Si O O Si Si O O Hf Hf O O Hf O Hf O O O O Hf Hf O Hf O Hf O O Hf O O O O O Hf O Hf O O O O Hf O O O O Hf O O Hf O O Hf Hf O O Hf O Hf Hf O Hf O O O Hf O O O Hf O O O O O O Hf Hf O Y Y O Y O Ce O O O O Ce O Ce O O O Ce O Y O O O", "tags": "0101000011111101111111011001100100101110100001111000001000010100110100101212211221211221122211122111212111112212111122111222121212212212221212221111111111111111111111", "positions_angstrom": [[3.743, 9.258, 7.592], [5.393, 3.864, 11.943], [0.996, 9.025, 6.75], [0.241, 2.115, 10.883], [5.669, 6.847, 7.758], [3.729, 0.395, 7.805], [1.188, 6.043, 6.431], [9.689, 3.949, 6.199], [4.527, 2.344, 15.234], [7.8, 9.526, 12.945], [7.744, 4.133, 13.218], [10.405, 0.83, 9.963], [1.461, 7.622, 10.605], [1.184, 3.444, 10.746], [6.398, 7.084, 9.183], [9.086, 0.053, 16.089], [3.75, 9.951, 14.37], [9.117, 8.925, 16.1], [0.211, 4.637, 10.281], [3.928, 0.71, 12.116], [9.548, 8.486, 14.539], [2.035, 3.676, 12.128], [3.985, 4.706, 6.552], [5.358, 8.907, 12.516], [5.952, 1.559, 15.202], [5.349, 4.508, 5.626], [6.988, 3.467, 7.46], [9.031, 0.272, 10.61], [7.344, 2.337, 11.241], [10.188, 5.199, 8.865], [9.614, 4.097, 7.826], [10.143, 0.263, 13.304], [8.946, 6.193, 9.149], [3.477, 3.138, 6.79], [1.776, 8.713, 12.972], [4.702, 2.614, 8.872], [9.362, 9.37, 13.163], [6.811, 8.973, 11.804], [7.008, 3.85, 11.825], [4.295, 1.884, 7.488], [8.135, 3.806, 14.782], [2.595, 9.152, 6.442], [4.532, 5.652, 7.802], [8.241, 4.316, 5.494], [0.747, 9.041, 8.361], [7.39, 5.014, 10.767], [0.86, 7.653, 12.128], [6.57, 10.235, 10.782], [9.934, 8.409, 11.986], [8.18, 1.117, 6.456], [0.695, 7.567, 6.083], [9.844, 1.242, 8.465], [0.072, 10.287, 6.262], [0.232, 5.026, 5.613], [1.224, 10.335, 10.314], [2.716, 5.594, 6.027], [6.854, 4.629, 6.308], [5.634, 1.477, 6.675], [7.288, 1.22, 8.866], [7.796, 8.149, 16.567], [9.772, 1.103, 6.814], [4.793, 10.284, 13.191], [5.046, 8.304, 7.255], [3.22, 8.6, 8.985], [7.479, 7.61, 11.239], [7.604, 6.46, 10.084], [6.85, 6.189, 6.818], [1.72, 8.877, 9.628], [0.929, 5.877, 8.042], [10.278, 2.436, 6.015], [7.568, 0.947, 10.404], [7.044, 1.832, 7.37], [9.738, 3.535, 14.883], [4.071, 2.914, 22.201], [6.511, 1.087, 18.694], [2.823, 6.406, 23.787], [6.926, 4.66, 24.211], [7.676, 10.001, 18.475], [3.828, 9.743, 20.135], [1.676, 4.656, 24.214], [2.823, 2.908, 23.787], [2.849, 1.093, 20.494], [9.321, 2.907, 22.202], [5.377, 1.164, 20.485], [5.014, 2.663, 18.295], [10.734, 8.156, 22.683], [8.073, 2.908, 23.788], [2.456, 10.011, 18.621], [4.098, 2.755, 20.155], [1.678, 8.156, 24.208], [5.485, 8.16, 22.683], [6.6, 9.91, 22.398], [8.143, 4.825, 19.516], [3.819, 6.513, 16.681], [1.528, 2.227, 14.418], [1.678, 1.158, 24.21], [9.32, 6.411, 22.201], [5.084, 9.879, 18.542], [5.04, 8.093, 16.56], [6.512, 8.361, 18.046], [4.119, 4.662, 24.16], [9.291, 6.409, 20.101], [1.349, 6.404, 22.398], [2.289, 1.463, 17.093], [5.691, 6.493, 18.528], [10.488, 10.126, 18.693], [9.017, 9.855, 20.03], [10.459, 8.25, 20.54], [1.351, 2.908, 22.397], [4.069, 9.907, 22.2], [2.509, 3.143, 19.065], [10.736, 4.656, 22.684], [4.973, 4.604, 20.511], [10.499, 4.557, 20.513], [1.42, 1.242, 19.088], [0.764, 6.36, 13.065], [9.37, 1.162, 24.159], [2.822, 9.906, 23.785], [1.102, 8.375, 18.59], [10.53, 1.324, 20.593], [8.026, 7.894, 19.644], [10.736, 1.159, 22.684], [6.927, 1.158, 24.213], [8.071, 6.409, 23.786], [9.124, 2.881, 19.924], [4.12, 8.158, 24.158], [4.234, 6.493, 20.031], [4.119, 1.16, 24.153], [5.257, 8.199, 20.572], [9.367, 4.659, 24.156], [5.485, 4.66, 22.684], [10.623, 6.528, 18.631], [9.37, 8.159, 24.16], [9.319, 9.91, 22.202], [3.504, 3.057, 16.774], [6.599, 2.909, 22.399], [4.07, 6.409, 22.201], [6.928, 8.161, 24.21], [10.431, 2.642, 18.327], [1.347, 9.907, 22.398], [4.771, 4.718, 16.593], [5.487, 1.158, 22.682], [8.073, 9.909, 23.788], [6.599, 6.41, 22.396], [1.101, 4.639, 18.412], [1.34, 4.5, 14.17], [2.451, 8.063, 16.986], [1.32, 7.964, 15.06], [1.38, 10.237, 15.316], [1.835, 0.439, 13.261], [5.966, 0.716, 13.813], [7.303, 2.45, 15.188], [10.426, 8.3, 16.817], [8.008, 1.178, 20.252], [4.06, 2.68, 10.869], [3.044, 5.839, 18.496], [10.618, 1.53, 15.961], [2.673, 6.218, 15.076], [2.756, 7.981, 20.01], [5.896, 0.672, 16.558], [6.667, 4.52, 17.764], [7.698, 4.884, 15.907], [3.731, 9.975, 16.626], [7.704, 2.67, 18.259], [2.316, 3.084, 9.587], [1.831, 4.092, 16.379]]}, "run_times": ["melt and quench of 2 cells with the learned potential PET-MAD, 64 runs (166 atoms): 2,122 to 6,489 s each on 4 vCPUs (AMD EPYC, Intel Xeon).", "r²SCAN relaxation, 128 runs (166 atoms): 437 to 18,633 s each on 16 vCPUs (AMD EPYC, Intel Xeon).", "HSE06 single point, 4 runs (166 atoms): 492 to 839 s each on 16 vCPUs (AMD EPYC)."]}